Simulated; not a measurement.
{"formula": "Ba4NiGa3", "space_group": "Pmm2", "property": "Bader charges", "method": {"name": "r²SCAN, with Bader's analysis of the density", "program": "our DFT code", "known_error": "In our tests on over 100 crystals, our DFT code's and VASP's mean charges of an element differed by 0.01 e in the median, and by about 0.3 e at most, in perchlorates, where our DFT code's match a calculation with all the electrons."}, "notes": ["Sites are numbered by element in the order of the structure's list, and are given only where an element's atoms differ by 0.05 e or more.", "A Bader charge is not an oxidation state: in a salt it's usually smaller, and in an alloy it also counts how the atoms share the space.", "Our own script averages the atoms' charges, and gives any maximum of the density on a bond between two like atoms of a non-metal or metalloid to those atoms.", "Electrons between the atoms, as in an electride, count as an atom's unless the density has a maximum there."], "structure": {"cell": {"a": 4.572, "b": 5.281, "c": 10.925}, "sites": [["Ba", "1a", 0, 0, 0], ["Ba", "1b", 0, 0.5, 0.4736], ["Ba", "1c", 0.5, 0, 0.6854], ["Ba", "1d", 0.5, 0.5, 0.1844], ["Ni", "1a", 0, 0, 0.3154], ["Ga", "1b", 0, 0.5, 0.7865], ["Ga", "1c", 0.5, 0, 0.3606], ["Ga", "1d", 0.5, 0.5, 0.8864]], "relaxed_in": "r²SCAN", "starting_structure": "a calculated one from the Alexandria database"}, "values": {"mean_charges_e": {"Ba": 1.02, "Ni": -1.07, "Ga": -1.0}, "charges_of_unlike_sites_e": {"Ba1": 1.04, "Ba2": 1.01, "Ba3": 1.07, "Ba4": 0.96, "Ga1": -1.03, "Ga2": -0.93, "Ga3": -1.04}, "mean_basin_volumes_Å3": {"Ba": 33.4, "Ni": 28.9, "Ga": 33.7}}, "ground_state": {"method": "r²SCAN", "program": "our DFT code", "energy_above_hull_meV_per_atom": 62, "magnetic_order": "none"}, "run_times": {"this_property": ["Our DFT code, r²SCAN single point with Bader charges (8 atoms, 336 k-points): 57 s on 4 vCPUs (AMD EPYC)."]}}